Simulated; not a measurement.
{"formula": "Sc2MnCuC", "space_group": "P4/mmm", "property": "magnetic ordering temperature, exchange couplings and magnons", "method": {"name": "r²SCAN linear response, with a classical Monte Carlo", "program": "The DFT code and UppASD 6.0.2"}, "notes": ["The spins are turned slightly, with all the electrons free to relax, and the energy is mapped on E = −Σ J e·e over pairs of unit vectors, so a positive J favours parallel spins.", "The Curie–Weiss temperature is much rougher than an ordering temperature, and can have the wrong sign where couplings compete.", "A coupling's neighbours are the number of such pairs that an atom of its first site has, on average.", "The remaining notes are on the crystal's structure and ground state.", "r²SCAN can give a metal moments that are too large, or that the real one lacks, and can choose the wrong order."], "caution": "Some of these results are doubtful; see the notes after them.", "values": {"neel_temperature_K": 998, "mean_field_temperature_K": 1430, "curie_weiss_temperature_K": 703, "model_keeps_the_order": true, "magnon_bandwidth_meV": 398, "fastest_magnon_speed_km_per_s": 66, "mean_spins_with_what_they_induce_μB": {"Mn": 2.47}, "chief_couplings": [{"pair": "Mn–Mn", "distance_Å": 3.84, "neighbours": 2, "spins": "opposed", "J_meV": -109.9}, {"pair": "Mn–Mn", "distance_Å": 4.5, "neighbours": 4, "spins": "parallel", "J_meV": 22.4}, {"pair": "Mn–Mn", "distance_Å": 5.91, "neighbours": 8, "spins": "opposed", "J_meV": 3.0}, {"pair": "Mn–Mn", "distance_Å": 6.36, "neighbours": 4, "spins": "parallel", "J_meV": 32.0}, {"pair": "Mn–Mn", "distance_Å": 7.43, "neighbours": 8, "spins": "opposed", "J_meV": 10.6}, {"pair": "Mn–Mn", "distance_Å": 7.69, "neighbours": 2, "spins": "parallel", "J_meV": 9.1}, {"pair": "Mn–Mn", "distance_Å": 12.71, "neighbours": 4, "spins": "parallel", "J_meV": 6.1}]}, "structure": {"cell": {"a": 4.495, "c": 3.843}, "sites": [["Sc", "2e", 0, 0.5, 0.5], ["Mn", "1a", 0, 0, 0], ["Cu", "1c", 0.5, 0.5, 0], ["C", "1b", 0, 0, 0.5]], "relaxed_in": "r²SCAN", "starting_structure": "a calculated one from the Alexandria database"}, "ground_state": {"method": "r²SCAN", "program": "dft", "energy_above_hull_meV_per_atom": 36, "magnetic_order": "antiferromagnetic"}, "notes_on_the_results": {"notes": ["With all its spins parallel, the crystal lies 229 meV per spin above this order in r²SCAN, which is far more than in the model. So its spins don't follow the model, and none of these values can be relied on.", "In this calculation it is a metal.", "All of one atom's couplings add up to: Mn +370 meV. In such a sum each counts as positive where it favours this order. The model fades them out between 12 and 24 Å, and each sum is of the faded ones, though the chief couplings are given whole. In the model, parallel spins lie 94 meV per spin above this order, with the structure held.", "In the model this order is stable against every small turn, so no spiral, canting or other order lies lower.", "The magnons are from linear spin-wave theory without anisotropy. The higher magnons would be broadened by the electrons' spin flips.", "The response is on a k-mesh of 576 points, with a smearing of 0.1 eV.", "A metal's distant couplings converge slowly. In our test on 142 metals of up to 16 atoms, by the force theorem, a k-mesh 1.5 times as fine, with the couplings faded out by 36 Å, changed the mean-field temperature by a median 1%. It changed those stiffnesses and magnon speeds that we would give as values by a median 3%, and one in ten by over 14%, and it reversed the order's stability against small turns in 9 of the metals."]}, "run_times": {"this_property": ["r²SCAN single point (10 atoms, 100 k-points, spin-polarised, light settings): 10 s on 4 vCPUs (AMD EPYC).", "r²SCAN single point with exchange couplings (10 atoms, 576 k-points, spin-polarised): 16 min on 4 vCPUs (Intel Xeon).", "UppASD, classical Heisenberg Monte Carlo temperature scan with the model's ground state and spin waves (2 spins and 756 couplings per cell, supercells of some thousands of spins): 4.8 min on 2 vCPUs (AMD EPYC).", "Together these used 75 vCPU-minutes."]}}